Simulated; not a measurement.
{"formula": "RbYSe2", "space_group": "R-3m", "property": "refractive index and optical absorption", "method": {"name": "r²SCAN+rVV10 by independent particles, moved to HSE06's gap, without excitons, local fields, phonons or spin–orbit coupling", "program": "dft", "known_error": "In our tests on 54 crystals with direct gaps over 1.2 eV, it missed the refractive index measured below the gap by 3% on average, while Abbe numbers were about a quarter too high, and absorption near the edge was often only half the measured."}, "notes": ["The onsets share the error of HSE06's gap. In our tests on 150 semiconductors to which it gave 1 to 4 eV, HSE06 missed the measured gap by 0.3 eV on average, and was up to about 1 eV too narrow in ionic ones.", "Coordinates of k are in the reciprocal axes of the conventional cell.", "The remaining notes are on the crystal's structure and ground state.", "The gap in r²SCAN+rVV10 is typically 20 to 30% too narrow, by our tests."], "caution": "Some of these results are doubtful; see the notes after them.", "values": {"refractive_index_at_long_wavelengths": 2.24, "electronic_permittivity": 5.03, "refractive_index_at_589_nm": 2.37, "refractive_index_at_589_nm_by_polarisation": {"across c": 2.42, "along c": 2.29}, "birefringence_at_long_wavelengths": 0.094, "birefringence_at_589_nm": 0.129, "abbe_number": 12, "onset_of_direct_absorption_at_1_per_μm_eV": 3.62, "onset_above_band_gap_eV": 0.85, "onset_of_direct_absorption_at_10_per_μm_eV": 3.66, "direct_absorption_at_589_nm_per_μm": 0, "efficiency_of_an_ideal_solar_cell_0.5_μm_thick_by_direct_absorption_percent": 0.6}, "structure": {"cell": {"a": 4.201, "c": 23.678}, "sites": [["Rb", "3a", 0, 0, 0], ["Y", "3b", 0, 0, 0.5], ["Se", "6c", 0, 0, 0.2326]], "relaxed_in": "r²SCAN+rVV10", "starting_structure": "a calculated one, made by putting other elements into a structure from the Materials Project or the Crystallography Open Database and relaxing it with the learned potential PET-OMat"}, "ground_state": {"method": "r²SCAN+rVV10", "program": "dft", "energy_above_hull_meV_per_atom": 0, "magnetic_order": "none"}, "notes_on_the_results": {"notes": ["Every transition is moved up by 0.55 eV, which makes the least direct gap 3.62 eV, as in HSE06. The band gap in HSE06 is 2.77 eV, and without phonons nothing is absorbed between the two.", "The transition across r²SCAN+rVV10's least direct gap, at the zone-boundary point k = (0, 0.5, 1), is allowed: its Kane energy 2|p|²/m is 2.11 eV, as a mean over polarisations (3.2 across c and 0.00 along c). Another strong transition lies only 0.04 eV higher, and isn't counted.", "Up to 11 eV, the mean ε₂, smoothed by 0.1 eV, has peaks of 8.5 at 4.2 eV, 7.7 at 6.4 eV, 7.7 at 7.4 eV and 4.0 at 9.0 eV.", "Sunlight (AM1.5G) offers 3.3 mA/cm² above the band gap of 2.77 eV, of which a film 500 nm thick on a mirror, with no reflection at its front, absorbs 0.3 by direct transitions. With only the radiative loss of a perfect absorber with that gap, a film's efficiency would be 0.6%. With so indirect a gap a real film also absorbs with a phonon's help, as silicon does, and could be far more efficient.", "Spin–orbit coupling, which is left out, narrows the least direct gap by 0.11 eV, and may move the onsets by as much."]}, "run_times": {"this_property": ["HSE06 single point with band energies (4 atoms, 100 k-points, bands at 3 k-points): 15 s on 16 vCPUs (AMD EPYC).", "r²SCAN+rVV10 single point with independent-particle optics (4 atoms, 196 k-points, 53 bands, k·p interpolation between the k-points): 15 s on 4 vCPUs (AMD EPYC).", "r²SCAN+rVV10 single point with independent-particle optics (4 atoms, 196 k-points, 1 k-point for the optics, 15 empty bands): 9 s on 4 vCPUs (AMD EPYC).", "Together these used 5.6 vCPU-minutes."]}}